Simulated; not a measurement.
{"formula": "LaSeF", "space_group": "Pnma", "property": "phonon spectrum", "method": {"name": "harmonic phonons by finite displacements in r²SCAN+rVV10", "program": "The DFT code for the forces and phonopy 4.13 for the interpolation, with our own scripts for the force constants and sums", "known_error": "In our tests of r²SCAN on insulators without moments, the highest optical frequency at Γ, without any longitudinal shift, was typically 1.3% from the measured one (91 crystals) and the entropy at 298 K 1.2% (62), with nine in ten within about 6 and 4%, but one soft polar mode was 30% too low."}, "notes": ["The force constants are from frozen waves at 8 distinct wavevectors, on a superlattice that is at least 8 Å across.", "The LO–TO splitting is from Born charges and ε∞ found by perturbation theory with r²SCAN.", "The sums over the modes are given whether or not the crystal survives to each temperature, and leave out anharmonicity and thermal expansion.", "An instability between the calculated wavevectors could be missed, as could a weak one to a uniform strain.", "The Debye temperature is that of a Debye spectrum with the same mean frequency, and can lie far from the usual one, which rests on the sound waves.", "The dispersion's lines are in the reciprocal axes of the conventional cell, and run from Γ up to the wave that doubles the primitive cell. A point with * is interpolated, which is least sure for the lowest branches, and can make a real mode imaginary. At ζ = 0 the longitudinal modes have their shift for that direction. On a superlattice under 10 Å across, a low mode with * can be off by half or more, as one was in our test of HfVGe. Here the interpolation may well make the lowest modes too soft.", "Wavevectors q are in the reciprocal axes of the conventional cell.", "The remaining notes are on the crystal's structure and ground state.", "The gap in r²SCAN+rVV10 is typically 20 to 30% too narrow, by our tests."], "caution": "Some of these results are doubtful; see the notes after them.", "structure": {"cell": {"a": 10.549, "b": 4.332, "c": 6.597}, "sites": [["La", "4c", 0.087, 0.25, 0.2321], ["Se", "4c", 0.3419, 0.25, 0.0385], ["F", "4c", 0.4538, 0.25, 0.5762]], "relaxed_in": "r²SCAN+rVV10", "starting_structure": "a guess, made by putting other elements into another crystal's structure, and relaxing or resizing it with learned potentials"}, "values": {"has_imaginary_modes": false, "highest_frequency_cm-1": 392, "optical_frequencies_at_gamma_cm-1": [28, 55, 63, 74, 76, 81, 87, 101, 103, 105, 110, 114, 118, 120, 135, 136, 141, 149, 151, 159, 164, 172, 175, 190, 201, 262, 262, 298, 308, 309, 314, 382, 382], "frequencies_at_zone_boundary_cm-1": {"q = (1/2, 0, 0)": [20, 20, 32, 32, 63, 63, 75, 75, 77, 77, 98, 98, 108, 108, 119, 119, 130, 130, 142, 142, 148, 148, 160, 160, 180, 180, 224, 224, 262, 262, 308, 308, 316, 316, 382, 382], "q = (0, 0, 1/2)": [41, 41, 44, 44, 48, 48, 62, 62, 80, 80, 108, 108, 110, 110, 119, 119, 127, 127, 136, 136, 150, 150, 168, 168, 181, 181, 199, 199, 262, 262, 310, 310, 335, 335, 381, 381], "q = (1/2, 0, 1/2)": [41, 41, 41, 41, 52, 52, 62, 62, 90, 90, 103, 103, 110, 110, 119, 119, 130, 130, 132, 132, 154, 154, 162, 162, 181, 181, 200, 200, 262, 262, 311, 311, 335, 335, 381, 381], "q = (0, 1/2, 1/2)": [51, 51, 76, 76, 80, 80, 89, 89, 113, 113, 118, 118, 120, 120, 126, 126, 141, 141, 143, 143, 159, 159, 164, 164, 172, 172, 175, 175, 251, 251, 251, 251, 377, 377, 383, 383], "q = (0, 1/2, 0)": [56, 56, 76, 76, 87, 87, 90, 90, 108, 108, 114, 114, 119, 119, 125, 125, 125, 125, 143, 143, 158, 158, 165, 165, 183, 183, 183, 183, 250, 250, 251, 251, 376, 376, 380, 380], "q = (1/2, 1/2, 1/2)": [69, 69, 69, 69, 83, 83, 83, 83, 115, 115, 115, 115, 127, 127, 127, 127, 136, 136, 136, 136, 164, 164, 164, 164, 175, 175, 175, 175, 251, 251, 251, 251, 380, 380, 380, 380], "q = (1/2, 1/2, 0)": [71, 71, 71, 71, 86, 86, 86, 86, 110, 110, 110, 110, 124, 124, 124, 124, 131, 131, 131, 131, 160, 160, 160, 160, 186, 186, 186, 186, 250, 250, 250, 250, 378, 378, 378, 378]}, "dispersion_cm-1": {"(ζ, 0, 0)": {"ζ = 0": [0, 0, 0, 28, 55, 63, 74, 76, 81, 87, 101, 103, 105, 110, 114, 118, 120, 135, 136, 146, 149, 152, 159, 172, 175, 190, 201, 235, 262, 262, 308, 309, 314, 317, 382, 382], "ζ = 1/4*": [11, 17, 26, 33, 46, 71, 74, 76, 79, 88, 90, 104, 106, 109, 119, 119, 120, 134, 138, 144, 150, 150, 159, 166, 174, 185, 212, 232, 262, 262, 308, 309, 315, 317, 382, 382], "ζ = 1/2": [20, 20, 32, 32, 63, 63, 75, 75, 77, 77, 98, 98, 108, 108, 119, 119, 130, 130, 142, 142, 148, 148, 160, 160, 180, 180, 224, 224, 262, 262, 308, 308, 316, 316, 382, 382]}, "(0, ζ, 0)": {"ζ = 0": [0, 0, 0, 28, 55, 63, 74, 76, 81, 87, 101, 103, 110, 114, 118, 120, 135, 136, 137, 141, 149, 151, 159, 164, 172, 175, 190, 201, 262, 298, 308, 309, 314, 344, 382, 382], "ζ = 1/4*": [30, 30, 54, 66, 74, 81, 83, 84, 94, 109, 110, 111, 113, 128, 129, 132, 134, 137, 137, 143, 147, 153, 159, 165, 165, 167, 182, 186, 256, 273, 275, 283, 341, 365, 385, 387], "ζ = 1/2": [56, 56, 76, 76, 87, 87, 90, 90, 108, 108, 114, 114, 119, 119, 125, 125, 125, 125, 143, 143, 158, 158, 165, 165, 183, 183, 183, 183, 250, 250, 251, 251, 376, 376, 380, 380]}, "(0, 0, ζ)": {"ζ = 0": [0, 0, 0, 28, 55, 63, 74, 76, 81, 87, 103, 103, 105, 110, 114, 118, 120, 136, 140, 141, 151, 159, 164, 172, 175, 182, 201, 213, 262, 262, 298, 308, 309, 372, 382, 382], "ζ = 1/4*": [25, 27, 34, 39, 44, 66, 68, 71, 78, 81, 91, 109, 110, 115, 118, 120, 125, 136, 139, 140, 150, 152, 160, 168, 174, 191, 198, 205, 262, 262, 309, 310, 311, 360, 382, 382], "ζ = 1/2": [41, 41, 44, 44, 48, 48, 62, 62, 80, 80, 108, 108, 110, 110, 119, 119, 127, 127, 136, 136, 150, 150, 168, 168, 181, 181, 199, 199, 262, 262, 310, 310, 335, 335, 381, 381]}}, "density_of_states": {"bin_width_cm-1": 20, "percent_of_modes": [1, 3, 5, 9, 9, 13, 14, 10, 11, 4, 1, 0, 4, 4, 1, 2, 2, 2, 2, 5]}, "mean_frequency_cm-1": 163, "mean_frequency_by_element_cm-1": {"La": 120, "Se": 125, "F": 244}, "debye_temperature_of_the_mean_frequency_K": 312, "widest_gap_cm-1": 13, "branch_groups": [{"branches": 28, "range_cm-1": [0, 235], "kinetic_energy_percent": {"Se": 42, "La": 42, "F": 16}}, {"branches": 8, "range_cm-1": [248, 392], "kinetic_energy_percent": {"F": 94}}], "zero_point_energy_meV_per_atom": 30.3, "vibrational_free_energy_meV_per_atom": {"50 K": 29, "100 K": 25, "200 K": 3, "298 K": -29, "600 K": -172, "1000 K": -420}, "vibrational_entropy_J_per_K_mol_atoms": {"50 K": 4.9, "100 K": 13.7, "200 K": 27.1, "298 K": 36.1, "600 K": 53.0, "1000 K": 65.6}, "isochoric_heat_capacity_J_per_K_mol_atoms": {"50 K": 8.7, "100 K": 16.4, "200 K": 21.8, "298 K": 23.4, "600 K": 24.5, "1000 K": 24.8}, "isochoric_specific_heat_at_298_K_J_per_g_K": 0.296, "mean_on_site_force_constant_N_per_m": {"La": 144, "Se": 82, "F": 80}, "rms_displacement_along_one_axis_at_298_K_Å": null, "rms_displacement_along_one_axis_at_0_K_Å": null, "rms_displacement_by_axis_at_298_K_Å": null}, "ground_state": {"method": "r²SCAN+rVV10", "program": "dft", "energy_above_hull_meV_per_atom": 104, "magnetic_order": "none"}, "notes_on_the_results": {"notes": ["No mode is imaginary at the wavevectors that were calculated. Between them the interpolation dips to 8i cm⁻¹ in a few modes, which is probably its own error. Calculated directly at q = (0, 1/8, 0), where it gave 7i, the lowest mode is 15 cm⁻¹.", "The optical frequencies at Γ are without the shift of the longitudinal modes, which takes none above the highest.", "The zone's boundary is listed only where a wave doubles the cell. The softest mode there has 62% of its kinetic energy on La and 30% on Se, and moves the atoms mostly along b.", "The displacements are unsettled and may be far off, and the sums at 50 to 200 K are less sure than the rest, since they rest on the longest waves, which the interpolation makes too soft.", "The remaining notes are on the crystal's structure and ground state.", "The crystal lies 104 meV per atom above another structure of this formula, one from the Materials Project in space group P6_3/mmc."]}, "run_times": {"this_property": ["r²SCAN+rVV10 single point, 2 runs (12 atoms): 13 s (64 k-points) and 26 s (96 k-points) on 4 vCPUs (Intel Xeon).", "r²SCAN+rVV10 single point, 55 runs: from 10 s (12 atoms, 64 k-points) to 4.1 min (96 atoms, 12 k-points) on 16 vCPUs, summing to 35 min.", "r²SCAN DFPT permittivity and Born charges with their ground state (12 atoms, 36 k-points, further k-points of its own for the field's response): 38 s on 16 vCPUs (Intel Xeon).", "phonopy, phonon spectrum and thermal properties from given force constants (12 atoms): 3 s on 4 vCPUs (AMD EPYC).", "phonopy, phonon density of states from given force constants (12 atoms): 2 s on 4 vCPUs (AMD EPYC).", "phonopy, phonon dispersion from given force constants (12 atoms): 1 s on 4 vCPUs (AMD EPYC).", "Together these used 9.5 vCPU-hours."]}}